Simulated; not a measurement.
{"formula": "Yb2CoRuO6", "space_group": "P-1", "property": "Bader charges", "method": {"name": "r²SCAN+U (U = 2.3 eV on Co), with Bader's analysis of the density", "program": "our DFT code", "known_error": "In our tests on over 100 crystals, our DFT code's and VASP's mean charges of an element differed by 0.01 e in the median, and by about 0.3 e at most, in perchlorates, where our DFT code's match a calculation with all the electrons."}, "notes": ["A Bader charge is not an oxidation state: in a salt it's usually smaller, and in an alloy it also counts how the atoms share the space.", "Our own script averages the atoms' charges, and gives any maximum of the density on a bond between two like atoms of a non-metal or metalloid to those atoms.", "Electrons between the atoms, as in an electride, count as an atom's unless the density has a maximum there.", "The values leave out spin–orbit coupling.", "The remaining notes are on the crystal's structure and ground state.", "The crystal's structure is within 0.1 Å of space group C2/m.", "r²SCAN binds trivalent Yb too weakly, by about 0.6 eV for each Yb atom beyond its usual error, and divalent YbCl₂ by 0.4, in our tests against measurement. It also puts Yb's filled 4f levels too high, which narrows the gap of a compound of divalent Yb or closes it.", "The magnetic orders were compared without spin–orbit coupling, which is strong on Ru, and can change which is lowest.", "r²SCAN+U can choose the wrong magnetic order, or give one to a crystal that really has none."], "caution": "The crystal's structure or ground state is in some doubt; see the notes after the results.", "values": {"mean_charges_e": {"Yb": 2.02, "Co": 1.42, "Ru": 1.97, "O": -1.24}, "mean_basin_volumes_Å3": {"Yb": 13.1, "Co": 8.7, "Ru": 9.9, "O": 11.7}}, "structure": {"cell": {"a": 5.501, "b": 5.405, "c": 5.476, "alpha": 119.95, "beta": 91.44, "gamma": 119.14}, "sites": [["Yb", "2i", 0.2809, 0.5267, 0.7771], ["Co", "1a", 0, 0, 0], ["Ru", "1f", 0.5, 0, 0.5], ["O", "2i", 0.1441, 0.8813, 0.6152], ["O", "2i", 0.3233, 0.5069, 0.1806], ["O", "2i", 0.3282, 0.0091, 0.1877]], "relaxed_in": "r²SCAN+U (U = 2.3 eV on Co)", "starting_structure": "a calculated one from the Alexandria database"}, "ground_state": {"method": "r²SCAN+U", "program": "our DFT code", "energy_above_hull_meV_per_atom": 77, "magnetic_order": "ferrimagnetic"}, "notes_on_the_results": {"notes": ["The remaining notes are on the crystal's structure and ground state.", "Another structure of this formula, one built by analogy with a form of La₂CoRuO₆, in space group P2_1/c, lies 71 meV per atom below the crystal.", "The crystal comes out as a metal with its U, which suits insulators: a U favours moments, and an order of charges or orbitals that would open a gap can be missed."]}, "run_times": {"this_property": ["Our DFT code, r²SCAN+U single point with Bader charges (10 atoms, 900 k-points, spin-polarised): 5.3 min on 16 vCPUs (Intel Xeon)."]}}